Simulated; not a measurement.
{"formula": "Ba2BiInSe5", "space_group": "Cmc2_1", "property": "spin–orbit splittings at the band edges", "method": {"name": "r²SCAN with spin–orbit coupling", "program": "dft", "known_error": "In our tests on 11 semiconductors with no atom heavier than tellurium, r²SCAN's split-off energies were typically 5% under the measured ones (in Carrier and Wei, arXiv:cond-mat/0403409), while its gaps are usually too narrow, and its spin splittings have had only one test against measurement (Sakano et al., arXiv:1205.3005)."}, "notes": ["The bands, and so the gap, were made self-consistent with spin–orbit coupling, with no atom moved.", "Coordinates of k are in the reciprocal axes of the conventional cell."], "caution": "The crystal's structure or ground state is in some doubt; see the notes after the results.", "structure": {"cell": {"a": 4.325, "b": 19.093, "c": 13.23}, "sites": [["Ba", "4a", 0, 0.1134, 0], ["Ba", "4a", 0, 0.129, 0.3735], ["Bi", "4a", 0, 0.2163, 0.6632], ["In", "4a", 0, 0.442, 0.2438], ["Se", "4a", 0, 0.045, 0.6322], ["Se", "4a", 0, 0.2847, 0.0177], ["Se", "4a", 0, 0.3125, 0.32], ["Se", "4a", 0, 0.3585, 0.6843], ["Se", "4a", 0, 0.4957, 0.914]], "relaxed_in": "r²SCAN+rVV10", "starting_structure": "a measured one from the Crystallography Open Database"}, "values": {"r²SCAN_gap_without_the_coupling_eV": 1.43, "r²SCAN_gap_with_the_coupling_eV": 1.33, "valence_top_at": "near k = (0.26, 0.99, 0)", "conduction_bottom_at": "Γ", "valence_spin_splitting_meV": 23, "conduction_spin_splitting_meV": 0, "conduction_spin_splitting_coefficient_α_eV_Å": 0.22}, "measured": ["Measured: band gap 1.4 eV.", "Measured: optical gap 1.4 eV (powder, 298 K, diffuse reflectance)."], "ground_state": {"method": "r²SCAN+rVV10", "program": "dft", "energy_above_hull_meV_per_atom": 0, "magnetic_order": "none"}, "notes_on_the_results": {"notes": ["Without the coupling, neither edge is a threefold level that lies clear of the other bands, so no split-off energy is given.", "Spins at the valence edge: the band's two branches lie 23 meV apart, with their spins along [1 −3 0]. The edge is a valley away from the k-points at which time reversal makes them meet, so it has no linear coefficient. Of such points the band comes nearest to the edge at Γ, 205 meV lower, near which its branches part by 2αk, with α of 0.12 eV Å along [0 1 0], 0.05 along [1 0 0], and next to nothing at right angles to both.", "Spins at the conduction edge: the band's two branches lie within 1 meV of each other. Near Γ they part by 2αk, with a linear coefficient α of 0.22 eV Å along [1 0 0], 0.08 along [0 1 0], and next to nothing at right angles to both. The spins turn the opposite way to k as k goes round the point, in Dresselhaus's pattern. Their component along any one axis makes up at most 80% of their squared length, with each direction of k weighted by its splitting squared. Rashba's pattern makes up 10% of the spins' squared length, with the same weights.", "The remaining notes are on the crystal's structure and ground state.", "Spin–orbit coupling narrows the gap in r²SCAN+rVV10 little, if at all. In our tests on such compounds of Pb, Bi or Po, that gap was typically 20 to 30% narrower than HSE06's, which may itself be too wide."]}, "run_times": {"this_property": ["r²SCAN single point, 2 runs (18 atoms): 53 s (20 k-points) and 2.5 min (80 k-points) on 4 vCPUs (Intel Xeon).", "r²SCAN single point with band energies (18 atoms, 20 k-points, bands at 48 k-points): 37 s on 16 vCPUs (AMD EPYC).", "r²SCAN single point with band energies, 2 runs (18 atoms, 20 k-points): 70 s (bands at 6 k-points) and 79 s (bands at 10 k-points) on 4 vCPUs (Intel Xeon).", "r²SCAN+SOC single point with band energies (18 atoms, 20 k-points, with a search for the band edges over many further k-points): 2.6 min on 16 vCPUs (AMD EPYC).", "Together these used 75 vCPU-minutes."]}}